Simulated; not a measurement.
{"formula": "Ag2Se", "space_group": "P4/nmm", "property": "orbital make-up of the electronic states", "method": {"name": "r²SCAN+rVV10, with Löwdin's projections of the states", "program": "our DFT code", "known_error": "In our tests on 61 crystals, our DFT code and VASP agreed within 0.05 eV on a centre and 1 point on a share nine times in ten, but another choice of orbitals often changes a share by 10 to 60% of itself, and typically moves a centre by 0.1 eV, or by 0.3 for an early metal's d and 0.7 for a metal's p."}, "notes": ["Our DFT code projects the states on free atoms' orbitals, made orthogonal by Löwdin's method, and our own script averages over energy, so counts and shares are approximate.", "A shell's centre is the mean energy of the middle 80% of its filled states, over all its element's atoms, and its marks are the means around their 10% and 90% points. Its count includes its share of the bonds, so a formally empty shell has one too.", "Energies are from the valence-band top, and states are counted down to −12 eV, or −17 for Se 4p. A shell may have gaps between its marks, so its centre is a mean and needn't be a level. Weight in a distant band can pull a mark far out, and the centre too.", "The shares of the highest filled and the lowest empty state are means over any states that are degenerate with them. Those within 0.3 eV can differ, since a flatter band nearby can outweigh that state.", "These states are calculated without spin–orbit coupling, which would split Se 4p.", "The remaining notes are on the crystal's structure and ground state.", "r²SCAN+rVV10 puts Cu's and Ag's filled d levels too high, so such a compound's gap is typically 0.6 to 1.1 eV too narrow, and can close."], "caution": "Some of these results are doubtful; see the notes after them.", "values": {"filled_shells": {"Ag 4d": {"electrons_per_atom": 9.8, "centre_eV": -4.15, "lower_mark_eV": -5.4, "upper_mark_eV": -2.8}, "Se 4p": {"electrons_per_atom": 4.8, "centre_eV": -3.16, "lower_mark_eV": -5.9, "upper_mark_eV": -1.1}}, "shares_within_0.3_eV_of_the_valence_band_top_percent": {"Se 4p": 52, "Ag 4d": 33, "the rest": 15}, "shares_within_0.3_eV_of_the_conduction_band_bottom_percent": {"Se 4p": 3, "Ag 4d": 1, "the rest": 96}, "shares_of_the_highest_filled_state_percent": {"Se 4p": 51, "Ag 4d": 34, "the rest": 16}, "shares_of_the_lowest_empty_state_percent": {"the rest": 100}}, "structure": {"origin_choice": 2, "cell": {"a": 5.79, "c": 4.157}, "sites": [["Ag", "4d", 0, 0, 0], ["Se", "2c", 0.25, 0.25, 0.3687]], "relaxed_in": "r²SCAN+rVV10", "starting_structure": "a guess, made by putting other elements into another crystal's structure, and relaxing or resizing it with learned potentials"}, "ground_state": {"method": "r²SCAN+rVV10", "program": "our DFT code", "energy_above_hull_meV_per_atom": 50, "magnetic_order": "none"}, "notes_on_the_results": {"notes": ["The rest of the states lies in shells that aren't named, such as most elements' outer s, or in no orbital, as between the atoms. At the conduction-band bottom it is so large that the named shells are a poor description. Most metals' empty p shells aren't projected on, so their neighbours' counts and shares take in part of that weight.", "The remaining notes are on the crystal's structure and ground state.", "The crystal's relaxation began in space group P2_1/m with 6 atoms in the primitive cell, and ended within 0.03 Å of the higher symmetry of space group P4/nmm.", "The crystal lies 50 meV per atom above another structure of this formula, a measured one (COD 2230972) in space group P2_12_12_1."]}, "run_times": {"this_property": ["Our DFT code, r²SCAN+rVV10 single point with density of states (6 atoms, 175 k-points, 1,300-point k-mesh for the density of states): 16 s on 16 vCPUs (AMD EPYC)."]}}